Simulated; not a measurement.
{"formula": "Zr3Co2Rh", "space_group": "P4/mmm", "property": "plasma frequency and Fermi velocity", "method": {"name": "r²SCAN", "program": "The DFT code and BoltzTraP2 26.3.1", "known_error": "In our tests on 28 metals, its plasma frequencies missed the measured ones by 13% in the median and were mostly too high, most of all in the magnets Fe and FeSn, at 1.7 and 2.6 times the measured."}, "notes": ["BoltzTraP2 interpolated the bands from 3234 irreducible k-points. The sums over the Fermi surface are at 300 K, without spin–orbit coupling. The plasma frequency is Drude's, unscreened. All electrons are taken to have one mean free path λ, which isn't calculated. Correlations that make electrons heavier are left out.", "These are the figures of the magnetic order that is given, and can change much with that order.", "The remaining notes are on the crystal's structure and ground state.", "r²SCAN puts the magnetic metals Cr, Fe and Co too low in energy beside many of their compounds, so one that has been made can seem unstable, most of all where that element is among its competing phases.", "r²SCAN can give a metal moments that are too large, or that the real one lacks, and can choose the wrong order."], "values": {"plasma_frequency_eV": 4.2, "rms_fermi_velocity_1e5_m_per_s": 4.31, "resistivity_times_mean_free_path_1e-16_ohm_m2": 12.8, "lowest_plasma_frequency_eV": 3.15, "highest_plasma_frequency_eV": 4.64, "resistivity_times_mean_free_path_along_best_axis_1e-16_ohm_m2": 10.7, "resistivity_times_mean_free_path_along_worst_axis_1e-16_ohm_m2": 21.4, "spin_polarisation_of_current_percent": 18}, "structure": {"cell": {"a": 3.247, "c": 9.642}, "sites": [["Zr", "1a", 0, 0, 0], ["Zr", "2g", 0, 0, 0.3287], ["Co", "2h", 0.5, 0.5, 0.1675], ["Rh", "1d", 0.5, 0.5, 0.5]], "relaxed_in": "r²SCAN", "starting_structure": "a calculated one from the Alexandria database"}, "ground_state": {"method": "r²SCAN", "program": "dft", "energy_above_hull_meV_per_atom": 17, "magnetic_order": "ferromagnetic"}, "notes_on_the_results": {"notes": ["The plasma frequency is 4.64 eV in the ab plane and 3.15 along c, with a root mean square of 4.20.", "The resistivity times λ is 10.7 × 10⁻¹⁶ Ω m² in the ab plane and 21.4 along c, with a harmonic mean of 12.8.", "The mean plasma frequency is 3.22 eV for the majority spin and 2.69 eV for the minority spin, which add in squares. In these sums the two spins have 0.45 and 0.16 states per eV and atom, with root-mean-square velocities of 3.86 and 5.38 × 10⁵ m/s. With one relaxation time, the current's spin polarisation is 18%, in favour of the majority spin."]}, "run_times": {"this_property": ["r²SCAN single point with band energies, 14 runs (6 atoms, 1,024 k-points, spin-polarised): from 10 s (bands at 84 k-points) to 21 s (bands at 320 k-points) on 16 vCPUs (AMD EPYC), summing to 3.9 min.", "BoltzTraP2, band interpolation and Boltzmann transport, 4 runs (6 atoms, 11 bands): from 7 s (84 irreducible k-points) to 15 s (1,200 irreducible k-points) on 4 vCPUs (AMD EPYC), summing to 39 s.", "BoltzTraP2, band interpolation and Boltzmann transport (6 atoms, 11 bands, 3,234 irreducible k-points): 55 s on 32 vCPUs (Intel Xeon).", "Together these used 95 vCPU-minutes."]}}